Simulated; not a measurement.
{"formula": "AgAsO4", "space_group": "C2/c", "property": "spin–orbit splittings at the band edges", "method": {"name": "r²SCAN with spin–orbit coupling", "program": "dft", "known_error": "In our tests on 11 semiconductors with no atom heavier than tellurium, r²SCAN's split-off energies were typically 5% under the measured ones (in Carrier and Wei, arXiv:cond-mat/0403409), while its gaps are usually too narrow, and its spin splittings have had only one test against measurement (Sakano et al., arXiv:1205.3005)."}, "notes": ["The bands, and so the gap, were made self-consistent with spin–orbit coupling, with no atom moved.", "The crystal has an inversion, which with time reversal keeps every level twofold, so no band's spins are split.", "Coordinates of k are in the reciprocal axes of the conventional cell.", "The remaining notes are on the crystal's structure and ground state.", "In our tests on oxides and fluorides of Cu or Ag that is beyond divalent, the gap in r²SCAN was typically 45 to 65% narrower than HSE06's, which may itself be too wide."], "structure": {"cell": {"a": 8.076, "b": 5.848, "c": 7.663, "beta": 96.52}, "sites": [["Ag", "4c", 0.25, 0.25, 0], ["As", "4e", 0, 0.0721, 0.25], ["O", "8f", 0.0197, 0.2355, 0.0696], ["O", "8f", 0.1817, 0.0764, 0.7803]], "relaxed_in": "r²SCAN", "starting_structure": "a guess, made by putting other elements into another crystal's structure, and relaxing or resizing it with learned potentials"}, "values": {"r²SCAN_gap_without_the_coupling_eV": 1.54, "r²SCAN_gap_with_the_coupling_eV": 1.55, "valence_top_at": "zone-boundary point k = (1, 0, 0)", "conduction_bottom_at": "near k = (0.89, 0, −0.22)", "valence_spin_splitting_meV": 0, "valence_spin_splitting_coefficient_α_eV_Å": 0, "conduction_spin_splitting_meV": 0, "conduction_spin_splitting_coefficient_α_eV_Å": 0}, "ground_state": {"method": "r²SCAN", "program": "dft", "energy_above_hull_meV_per_atom": 75, "magnetic_order": "none"}, "notes_on_the_results": {"notes": ["Without the coupling, neither edge is a threefold level that lies clear of the other bands, so no split-off energy is given."]}, "run_times": {"this_property": ["r²SCAN+SOC single point with band energies (12 atoms, 48 k-points, with a search for the band edges over many further k-points): 11 s on 16 vCPUs (AMD EPYC)."]}}